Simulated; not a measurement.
{"formula": "YIr2", "space_group": "Fd-3m", "property": "relaxed structure and ground state", "method": {"name": "RPBE", "program": "dft", "in_general": "The crystal is relaxed with density functional theory in a plane-wave PAW code, using RPBE, a GGA functional, with spin. DFT starts from a learned potential's guess (PET-MAD or PET-OMat) where that lies near the starting structure, and from the starting structure too where the guess goes far. A few collinear magnetic orders are tried wherever a moment survives, and the relaxation keeps the starting symmetry unless such an order lowers it. All this is at 0 K, for perfectly ordered crystals, without zero-point energy, spin–orbit coupling, a Hubbard U or long-range dispersion forces."}, "structure": {"origin_choice": 2, "cell": {"a": 7.622}, "sites": [["Y", "8a", 0.125, 0.125, 0.125], ["Ir", "16d", 0.5, 0.5, 0.5]], "relaxed_in": "RPBE", "starting_structure": "a measured one from the Crystallography Open Database", "before_relaxation": {"space_group": "Fd-3m", "origin_choice": 2, "cell": {"a": 7.5}, "sites": [["Y", "8a", 0.125, 0.125, 0.125], ["Ir", "16d", 0.5, 0.5, 0.5]]}}, "values": {"volume_Å3_per_atom": 18.45, "density_g_per_cm3": 14.2, "formation_energy_eV_per_atom": -0.795, "band_gap_eV": 0.0, "magnetic_order": "none"}, "measured": ["Measured at an unlisted temperature: a = 7.500 Å (Compton and Matthias, Acta Crystallographica 12, 651, 1959; COD 2310885). The relaxed volume is 5.0% larger."], "notes_on_the_results": {"notes": ["Relaxed YIr₂: space group Fd-3m, 6 atoms in the primitive cell, 18.45 Å³ per atom, 14.20 g/cm³", "Neighbours: Y has 12 Ir at 3.16 Å and 4 Y at 3.30 Å. Ir has 6 Ir at 2.69 Å and 6 Y at 3.16 Å [icosahedron].", "Formation energy: −0.795 eV per atom, from hcp Y (space group P6_3/mmc) and fcc Ir (space group Fm-3m).", "Magnetism: no moments. No lower state came from starting with parallel spins.", "Band gap (RPBE): none, so it is a metal. The density of states at the Fermi level, averaged over about 0.1 eV, is 0.57 per eV per atom."]}, "run_times": {"this_calculation": ["RPBE single point, 5 runs (6 atoms): from 5 s (7×7×7 k-mesh, light settings) to 8 s (7×7×7 k-mesh, spin-polarised, light settings) on 4 vCPUs (AMD EPYC), summing to 32 s.", "RPBE relaxation (6 atoms, 7×7×7 k-mesh, 5 steps): 6 s on 4 vCPUs (AMD EPYC).", "RPBE single point with band energies (6 atoms, 432 k-points, bands at 72 k-points): 9 s on 4 vCPUs (AMD EPYC).", "Together these used 3.1 vCPU-minutes."]}}